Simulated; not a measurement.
{"formula": "Ba2Sb2O2Se3", "space_group": "C2/m", "property": "large polarons", "method": {"name": "r²SCAN+rVV10, by Fröhlich's model and Feynman's solution of it, from the band masses, the Born charges and the vibrations at Γ, with the response to a field in r²SCAN", "program": "dft", "known_error": "In our tests on six simple semiconductors and halides, the electrons' coupling lay within 20% of the value that follows from measurements in five (listed by Devreese, arXiv:cond-mat/0004497) and was half of it in CuCl (whose measured phonon we took from memory), and holes, edges of d or f bands and compounds of Pb, Bi or Po weren't tested."}, "notes": ["The values leave out spin–orbit coupling.", "The remaining notes are on the crystal's structure and ground state.", "Without spin–orbit coupling, a narrow gap in r²SCAN+rVV10 of a compound of Sb, Te, Hg or Tl can be too wide as well as too narrow."], "caution": "Some of these results are doubtful; see the notes after them.", "values": {"electron_frohlich_coupling": null, "electron_polaron_binding_meV": null, "electron_polaron_mass_m_e": null, "hole_frohlich_coupling": null, "hole_polaron_binding_meV": null, "hole_polaron_mass_m_e": null, "mean_longitudinal_polar_phonon_meV": null}, "structure": {"cell": {"a": 13.799, "b": 4.124, "c": 9.844, "beta": 124.41}, "sites": [["Ba", "4i", 0.0937, 0, 0.3903], ["Sb", "4i", 0.3129, 0, 0.8584], ["O", "4i", 0.3152, 0, 0.662], ["Se", "2a", 0, 0, 0], ["Se", "4i", 0.3586, 0, 0.2843]], "relaxed_in": "r²SCAN+rVV10", "starting_structure": "a guess, made by putting other elements into another crystal's structure, and relaxing or resizing it with learned potentials"}, "ground_state": {"method": "r²SCAN+rVV10", "program": "dft", "energy_above_hull_meV_per_atom": 0, "magnetic_order": "none"}, "notes_on_the_results": {"notes": ["A vibration at Γ is imaginary, at 33i cm⁻¹, so the crystal would distort. That vibration's kinetic energy is 58% Sb and 41% Se. The model can't be solved with that vibration. ε∞, which doesn't depend on the vibrations, is 9.05."]}, "run_times": {"this_property": ["r²SCAN+rVV10 finite-difference Γ-point phonons with their ground state, 2 runs (9 atoms): 2.9 min (108 k-points) and 7.2 min (400 k-points) on 16 vCPUs (Intel Xeon).", "r²SCAN DFPT permittivity and Born charges with their ground state (9 atoms, 108 k-points, further k-points of its own for the field's response): 57 s on 16 vCPUs (AMD EPYC).", "r²SCAN+rVV10 single point with band energies, 2 runs (9 atoms, 48 k-points): 11 s (bands at 197 k-points) and 16 s (bands at 105 k-points) on 16 vCPUs (Intel Xeon).", "r²SCAN+rVV10 single point with band energies, 4 runs (9 atoms, 48 k-points): from 12 s (bands at 1 k-point) to 14 s (bands at 15 k-points) on 4 vCPUs (Intel Xeon), summing to 52 s.", "Together these used 3.1 vCPU-hours."]}}